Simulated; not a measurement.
{"material": "amorphous SiO₂/largely crystalline HfO₂ with an oxide layer of 75% Al and 25% Ga", "family": "dipole layers between amorphous silica and largely crystalline hafnia", "design": {"dopant": "Ga", "codopant": "Al", "share": 75}, "added_cations_1e14_per_cm2": {"Al": 5.44, "Ga": 1.81}, "method": "Learned potentials made this structure. NEP89 quenched the two films, and PET-MAD relaxed them, and then, with every mass set to 25 u, melted the middle of the stack at 5000 K, held it at 3200 K for 4.5 ps, cooled it to 1400 K in 9 ps and then to 100 K, and relaxed it. r²SCAN at 500 eV (PAW, Γ point, dipole correction) then relaxed it for up to 12 steps, towards 0.12 eV/Å. Atoms tagged 0 stayed where the potentials put them, and those tagged 2 moved as one body. The undoped stacks' and crystalline oxides' values were calculated beforehand in the DFT code, with the same PAW files. A threshold shift is the vacuum step of a blank, which is the same stack with a layer of HfO₂, less this stack's.", "check_against_measurements": "This method missed its check: for six elements, differences between mean shifts were 0.32 V off, where 0.25 was allowed and predicting no change gives 0.44. That supports a large change's direction, and not its size. The other quantities are unchecked. Measured with Al alone, in other stacks: +40 mV for each 10¹⁴/cm² (Suarez-Segovia et al., IEEE Electron Device Letters), and +0.12 V for 0.56 nm of its oxide (Zheng et al., IEEE Transactions on Electron Devices, 2022). No measured shift was compared for Ga.", "limits": "There is no silicon channel, gate metal or fixed charge, and the layer was put at the interface by hand. The potentials have no explicit long-range electrostatics. PET-MAD's energies favour large dipoles more than r²SCAN's do, so it probably exaggerates differences between layers. The slab's free faces can set its gap. The melt's height is fixed by an assumed volume for each oxide, which the added thickness mostly repeats.", "note": "This is one small glass. Its step scatters from glass to glass by 0.6 to 1.2 V, depending on the layer, so only the mean of many is a prediction. A state's shares are as the DFT code divides it among the atoms, and another division would give other shares.", "zero_of_the_shifts": "The blank only adds HfO₂ to HfO₂, which should shift nothing, yet its vacuum step lies 0.26 ± 0.05 V from that of the stack with no layer, for an unknown cause. So the zero of these shifts is unsure by about that much, and those from the blank were mostly more negative than the measured ones.", "threshold_shift_of_all_cells_V": {"mean": 0.193, "standard_error": 0.076, "cells": 128, "mean_from_the_stack_with_no_layer": 0.458}, "r2SCAN": {"vacuum_step_hafnia_less_silica_eV": -1.932, "slab_gap_eV": 3.874, "highest_filled_state_shares": {"O": 0.96, "Si": 0.02, "Hf": 0.01, "Al": 0.01, "Ga": 0.0}, "lowest_empty_state_shares": {"O": 0.49, "Si": 0.03, "Hf": 0.2, "Al": 0.03, "Ga": 0.26}, "threshold_shift_V": 0.536, "largest_force_left_eV_per_angstrom": 0.227, "dopants": {"Al": {"effective_coordination_number": 3.88, "oxygen_bond_angstrom": 1.767, "share_of_its_oxygens_on_Si": 0.76, "share_of_its_oxygens_on_Hf": 0.24}, "Ga": {"effective_coordination_number": 4.9, "oxygen_bond_angstrom": 1.948, "share_of_its_oxygens_on_Si": 0.22, "share_of_its_oxygens_on_Hf": 0.89}}, "Si_O_Si_bridges": 39, "oxygens_on_one_Si": 19, "O_O_bonds": 0}, "structure_from_the_learned_potentials": {"cell_angstrom": [10.5, 10.5, 29.0], "elements": "O O Si O Si O O O O O Si Si O O O O O O O Si O O Si O O O O O Si O O O O Si O Si O Si O O Si O O O Si O O O Si O Si Si Si Si Si O O O O O O O O O Si Si Si Si O Si O Si O O O Hf O O O O O O O Hf Hf O O O O O Hf Hf O O O O O O Hf Hf O O Hf O Hf O O Hf Hf O Hf Hf O O Hf O Hf O O Hf O O O O O O Hf O Hf O O Hf O O O Hf O Hf Hf O O Hf Hf O Al Al O O O O O O O Al Ga O O Al Al O O Al O Ga", "tags": "11101100100001111100010011001010101110101001101101000000001100000111111121221212111222211121221111211111122112211222122221212222112211121122211211111111111111111111", "positions_angstrom": [[0.498, 0.898, 15.332], [10.135, 4.657, 9.688], [1.31, 0.684, 9.579], [2.556, 7.418, 8.945], [0.022, 1.627, 13.971], [8.344, 2.179, 11.089], [2.048, 0.667, 8.118], [3.734, 3.728, 6.185], [1.26, 9.628, 10.056], [0.396, 8.59, 7.901], [4.088, 7.032, 8.595], [5.14, 9.681, 7.066], [4.251, 5.845, 7.507], [1.197, 2.298, 13.031], [2.861, 0.207, 13.15], [6.056, 6.99, 12.283], [0.311, 7.159, 10.143], [8.946, 4.518, 12.059], [7.866, 5.01, 7.796], [4.957, 4.532, 6.869], [5.914, 10.472, 8.267], [8.217, 0.01, 9.541], [1.022, 4.642, 8.758], [4.654, 8.32, 7.805], [6.367, 10.432, 17.407], [6.615, 8.726, 10.428], [7.579, 8.41, 8.096], [7.849, 2.363, 8.535], [7.678, 3.611, 11.51], [9.134, 9.117, 6.024], [9.758, 0.51, 13.123], [1.551, 3.405, 7.846], [7.112, 4.29, 10.158], [1.189, 8.236, 9.249], [3.427, 1.206, 15.602], [9.873, 5.926, 10.727], [2.586, 9.267, 15.261], [7.139, 3.821, 8.615], [3.734, 5.072, 12.123], [9.204, 5.132, 5.653], [2.264, 5.67, 11.415], [6.347, 9.361, 5.99], [3.873, 10.435, 6.393], [2.155, 4.95, 9.928], [3.542, 10.411, 14.61], [7.524, 7.031, 5.909], [8.053, 8.641, 12.639], [10.353, 1.427, 9.458], [2.306, 0.413, 6.534], [2.179, 1.401, 10.753], [7.704, 5.474, 6.247], [7.001, 9.549, 9.091], [0.225, 5.644, 6.04], [2.143, 3.384, 6.305], [7.676, 8.526, 6.471], [5.615, 3.677, 8.086], [6.231, 4.824, 5.84], [2.024, 1.841, 5.801], [4.891, 6.6, 9.877], [9.775, 3.097, 14.425], [0.423, 7.21, 5.584], [0.58, 5.734, 7.634], [1.295, 9.807, 5.869], [1.266, 4.502, 5.476], [0.193, 8.676, 6.309], [7.306, 7.741, 11.557], [0.484, 6.82, 14.811], [8.728, 1.521, 9.652], [8.461, 6.716, 10.936], [3.097, 2.546, 16.453], [3.835, 2.475, 12.536], [2.546, 1.588, 12.33], [9.203, 6.888, 21.69], [0.406, 2.958, 19.562], [7.453, 9.641, 23.463], [5.706, 8.352, 23.084], [7.469, 8.31, 19.602], [2.207, 4.369, 21.5], [4.036, 2.899, 19.72], [3.957, 1.958, 23.522], [0.723, 7.368, 16.343], [4.106, 5.493, 19.82], [2.52, 7.87, 18.423], [9.209, 3.11, 23.088], [0.454, 0.525, 21.989], [5.711, 4.36, 21.503], [0.459, 1.959, 23.517], [7.447, 0.385, 19.754], [0.47, 0.34, 19.892], [7.483, 5.462, 19.819], [9.204, 8.353, 23.082], [9.247, 9.316, 19.417], [3.95, 9.643, 23.458], [7.454, 7.201, 23.51], [2.131, 5.299, 18.098], [9.004, 5.191, 17.544], [5.052, 9.844, 14.609], [4.818, 4.428, 14.603], [7.455, 5.77, 21.983], [7.729, 1.451, 17.853], [7.376, 2.95, 19.144], [1.378, 10.277, 17.66], [5.842, 9.578, 19.35], [9.288, 0.198, 17.904], [2.109, 9.575, 19.414], [3.952, 7.203, 23.509], [3.955, 4.398, 23.455], [2.281, 3.799, 19.418], [0.83, 9.526, 15.911], [0.45, 9.644, 23.454], [3.953, 5.772, 21.983], [6.595, 9.268, 15.727], [5.862, 5.205, 17.672], [7.459, 1.956, 23.524], [3.955, 0.525, 21.996], [0.456, 4.399, 23.451], [0.656, 6.827, 18.362], [5.709, 9.611, 21.505], [2.206, 6.891, 21.686], [5.709, 3.107, 23.09], [2.208, 1.639, 21.701], [0.5, 8.284, 19.784], [5.704, 6.885, 21.693], [5.374, 7.874, 18.4], [2.202, 9.615, 21.5], [9.207, 4.364, 21.5], [2.208, 3.11, 23.086], [5.708, 1.636, 21.708], [5.603, 4.037, 19.45], [3.871, 6.321, 16.105], [9.206, 1.639, 21.704], [7.456, 0.522, 21.997], [0.181, 5.528, 19.832], [7.009, 7.469, 16.302], [2.117, 2.342, 17.783], [2.204, 8.355, 23.079], [0.665, 5.437, 12.007], [3.946, 6.505, 17.983], [0.454, 5.774, 21.978], [7.459, 4.397, 23.458], [9.199, 9.614, 21.503], [9.202, 4.114, 19.325], [7.438, 6.806, 18.13], [0.455, 7.203, 23.506], [3.139, 5.19, 15.039], [9.141, 9.455, 13.63], [10.494, 8.317, 14.212], [3.98, 10.342, 19.745], [4.542, 3.075, 17.044], [8.33, 9.841, 15.157], [7.244, 3.186, 16.192], [2.796, 7.177, 11.586], [6.493, 3.558, 12.567], [4.824, 3.811, 12.914], [0.426, 1.466, 18.242], [9.29, 7.74, 18.071], [9.837, 5.641, 14.663], [4.528, 6.721, 11.545], [5.685, 4.092, 16.172], [2.406, 3.684, 15.547], [9.493, 2.639, 17.497], [10.155, 4.516, 13.315], [1.825, 6.098, 14.272], [8.992, 3.884, 16.115]]}, "structure_after_r2SCAN": {"cell_angstrom": [10.5, 10.5, 29.0], "elements": "O O Si O Si O O O O O Si Si O O O O O O O Si O O Si O O O O O Si O O O O Si O Si O Si O O Si O O O Si O O O Si O Si Si Si Si Si O O O O O O O O O Si Si Si Si O Si O Si O O O Hf O O O O O O O Hf Hf O O O O O Hf Hf O O O O O O Hf Hf O O Hf O Hf O O Hf Hf O Hf Hf O O Hf O Hf O O Hf O O O O O O Hf O Hf O O Hf O O O Hf O Hf Hf O O Hf Hf O Al Al O O O O O O O Al Ga O O Al Al O O Al O Ga", "tags": "11101100100001111100010011001010101110101001101101000000001100000111111121221212111222211121221111211111122112211222122221212222112211121122211211111111111111111111", "positions_angstrom": [[0.585, 0.976, 15.168], [10.126, 4.676, 9.671], [1.313, 0.669, 9.555], [2.556, 7.418, 8.945], [0.136, 1.608, 13.769], [8.431, 2.208, 11.069], [2.048, 0.667, 8.118], [3.734, 3.728, 6.185], [1.243, 9.625, 10.065], [0.396, 8.59, 7.901], [4.088, 7.032, 8.595], [5.14, 9.681, 7.066], [4.251, 5.845, 7.507], [1.326, 2.289, 12.882], [2.98, 0.164, 12.978], [6.042, 6.973, 12.306], [0.302, 7.16, 10.123], [8.984, 4.602, 11.948], [7.866, 5.01, 7.796], [4.957, 4.532, 6.869], [5.914, 10.472, 8.267], [8.214, 0.014, 9.553], [1.022, 4.642, 8.758], [4.654, 8.32, 7.805], [6.581, 10.219, 16.987], [6.647, 8.763, 10.475], [7.579, 8.41, 8.096], [7.849, 2.363, 8.535], [7.743, 3.627, 11.46], [9.134, 9.117, 6.024], [9.895, 0.461, 12.913], [1.551, 3.405, 7.846], [7.124, 4.315, 10.146], [1.189, 8.236, 9.249], [3.567, 1.085, 15.425], [9.874, 5.936, 10.738], [2.416, 9.266, 15.034], [7.139, 3.821, 8.615], [3.764, 5.044, 12.082], [9.204, 5.132, 5.653], [2.292, 5.659, 11.382], [6.347, 9.361, 5.99], [3.873, 10.435, 6.393], [2.177, 4.944, 9.902], [3.558, 10.254, 14.464], [7.524, 7.031, 5.909], [7.816, 8.715, 12.888], [10.362, 1.415, 9.42], [2.306, 0.413, 6.534], [2.247, 1.403, 10.642], [7.704, 5.474, 6.247], [7.001, 9.549, 9.091], [0.225, 5.644, 6.04], [2.143, 3.384, 6.305], [7.676, 8.526, 6.471], [5.615, 3.677, 8.086], [6.231, 4.824, 5.84], [2.024, 1.841, 5.801], [4.917, 6.627, 9.873], [9.815, 3.059, 14.19], [0.423, 7.21, 5.584], [0.58, 5.734, 7.634], [1.295, 9.807, 5.869], [1.266, 4.502, 5.476], [0.193, 8.676, 6.309], [7.269, 7.78, 11.632], [0.589, 6.794, 14.554], [8.749, 1.519, 9.626], [8.54, 6.874, 11.095], [3.21, 2.423, 16.24], [3.968, 2.428, 12.35], [2.669, 1.552, 12.197], [9.283, 6.749, 21.365], [0.483, 2.839, 19.3], [7.533, 9.502, 23.138], [5.786, 8.213, 22.758], [7.535, 8.192, 19.31], [2.288, 4.229, 21.175], [4.075, 2.76, 19.491], [4.037, 1.819, 23.197], [0.731, 7.37, 16.078], [4.162, 5.326, 19.491], [2.633, 7.752, 18.144], [9.289, 2.97, 22.763], [0.535, 0.385, 21.664], [5.791, 4.221, 21.178], [0.539, 1.819, 23.192], [7.532, 0.249, 19.418], [0.552, 0.209, 19.597], [7.577, 5.338, 19.506], [9.284, 8.214, 22.757], [9.33, 9.158, 19.115], [4.03, 9.503, 23.132], [7.534, 7.061, 23.185], [2.213, 5.191, 17.755], [9.033, 5.02, 17.231], [5.068, 9.643, 14.484], [4.917, 4.317, 14.463], [7.535, 5.63, 21.658], [7.824, 1.264, 17.548], [7.436, 2.802, 18.839], [1.468, 10.208, 17.372], [5.934, 9.452, 18.968], [9.418, 0.024, 17.592], [2.214, 9.462, 19.083], [4.032, 7.063, 23.184], [4.035, 4.258, 23.13], [2.353, 3.713, 19.119], [0.608, 9.55, 15.713], [0.531, 9.504, 23.129], [4.033, 5.632, 21.658], [6.891, 9.09, 15.181], [5.96, 5.081, 17.359], [7.539, 1.817, 23.199], [4.036, 0.385, 21.67], [0.537, 4.26, 23.126], [0.765, 6.72, 18.052], [5.789, 9.472, 21.18], [2.286, 6.752, 21.36], [5.789, 2.967, 22.765], [2.288, 1.499, 21.376], [0.601, 8.17, 19.462], [5.785, 6.746, 21.368], [5.48, 7.707, 18.129], [2.282, 9.475, 21.174], [9.287, 4.224, 21.175], [2.288, 2.971, 22.761], [5.788, 1.496, 21.383], [5.644, 3.85, 19.124], [3.933, 6.315, 15.793], [9.286, 1.5, 21.379], [7.537, 0.382, 21.671], [0.277, 5.392, 19.503], [7.101, 7.399, 15.987], [2.211, 2.241, 17.546], [2.284, 8.215, 22.754], [0.694, 5.432, 11.929], [4.04, 6.388, 17.666], [0.534, 5.634, 21.653], [7.54, 4.258, 23.133], [9.279, 9.475, 21.178], [9.261, 3.974, 19.029], [7.482, 6.686, 17.849], [0.536, 7.064, 23.18], [3.237, 5.09, 14.823], [9.343, 9.378, 13.402], [10.652, 8.212, 13.805], [4.086, 10.213, 19.41], [4.646, 2.958, 16.888], [8.855, 9.65, 15.104], [7.317, 2.94, 15.946], [2.819, 7.163, 11.565], [6.598, 3.526, 12.544], [4.91, 3.762, 12.78], [0.535, 1.358, 17.997], [9.353, 7.552, 17.829], [9.891, 5.67, 14.462], [4.533, 6.702, 11.535], [5.801, 3.908, 15.953], [2.544, 3.57, 15.33], [9.585, 2.482, 17.257], [10.216, 4.524, 13.192], [1.894, 5.968, 14.092], [9.04, 3.691, 15.892]]}, "run_times": ["melt and quench of 2 cells with the learned potential PET-MAD, 64 runs (164 atoms): 2,020 to 6,448 s each on 4 vCPUs (AMD EPYC, Intel Xeon).", "r²SCAN relaxation, 128 runs (164 atoms): 102 to 666 s each on 16 vCPUs (AMD EPYC, Intel Xeon).", "HSE06 single point, 4 runs (164 atoms): 408 to 1,128 s each on 16 vCPUs (AMD EPYC, Intel Xeon)."]}